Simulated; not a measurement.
{"formula": "YCo(CN)6", "space_group": "P6_3/mmc", "property": "orbital make-up of the electronic states", "method": {"name": "r²SCAN, with Löwdin's projections of the states", "program": "our DFT code", "known_error": "In our tests on 61 crystals, our DFT code and VASP agreed within 0.05 eV on a centre and 1 point on a share nine times in ten, but another choice of orbitals often changes a share by 10 to 60% of itself, and typically moves a centre by 0.1 eV, or by 0.3 for an early metal's d and 0.7 for a metal's p."}, "notes": ["Our DFT code projects the states on free atoms' orbitals, made orthogonal by Löwdin's method, and our own script averages over energy, so counts and shares are approximate.", "A shell's centre is the mean energy of the middle 80% of its filled states, over all its element's atoms, and its marks are the means around their 10% and 90% points. Its count includes its share of the bonds, so a formally empty shell has one too.", "What a shell has below the lowest energy that is counted, as in the 2s bands of N, O and F, is left out, so its count can be short.", "Energies are from the valence-band top, and states are counted down to −12 eV. A shell may have gaps between its marks, so its centre is a mean and needn't be a level. Weight in a distant band can pull a mark far out, and the centre too.", "The shares of the highest filled and the lowest empty state are means over any states that are degenerate with them. Those within 0.3 eV can differ, since a flatter band nearby can outweigh that state.", "The rest of the states lies in shells that aren't named, such as most elements' outer s, or in no orbital, as between the atoms. Most metals' empty p shells aren't projected on, so their neighbours' counts and shares take in part of that weight.", "The d shell of Y is wide enough to take in part of the neighbours' states, so its weight in the filled states can be too high.", "The remaining notes are on the crystal's structure and ground state.", "The gap in r²SCAN is typically 20 to 30% too narrow, by our tests.", "r²SCAN puts the magnetic metals Cr, Fe and Co too low in energy beside many of their compounds, so this crystal's energy above the hull may be too high."], "values": {"filled_shells": {"Y 4d": {"electrons_per_atom": 1.2, "centre_eV": -3.36, "lower_mark_eV": -5.3, "upper_mark_eV": -1.5}, "Co 3d": {"electrons_per_atom": 7.6, "centre_eV": -1.65, "lower_mark_eV": -4.8, "upper_mark_eV": -0.1}, "C 2p": {"electrons_per_atom": 2.4, "centre_eV": -2.74, "lower_mark_eV": -5.9, "upper_mark_eV": -1.1}, "N 2p": {"electrons_per_atom": 3.6, "centre_eV": -2.29, "lower_mark_eV": -4.7, "upper_mark_eV": -0.7}}, "shares_within_0.3_eV_of_the_valence_band_top_percent": {"Co 3d": 67, "N 2p": 29, "C 2p": 3, "the rest": 1}, "shares_within_0.3_eV_of_the_conduction_band_bottom_percent": {"Co 3d": 38, "C 2p": 17, "Y 4d": 9, "N 2p": 3, "the rest": 32}, "shares_of_the_highest_filled_state_percent": {"Co 3d": 65, "N 2p": 30, "C 2p": 5}, "shares_of_the_lowest_empty_state_percent": {"Y 4d": 41, "C 2p": 39, "N 2p": 9, "Co 3d": 9, "the rest": 2}}, "structure": {"cell": {"a": 7.413, "c": 13.001}, "sites": [["Y", "2c", "1/3", "2/3", 0.25], ["Co", "2a", 0, 0, 0], ["C", "12k", 0.1183, 0.2366, 0.0833], ["N", "12k", 0.191, 0.382, 0.136]], "relaxed_in": "r²SCAN", "starting_structure": "a calculated one from the Materials Cloud three-dimensional crystals database, as copied in the data set Massive Atomic Diversity"}, "ground_state": {"method": "r²SCAN", "program": "our DFT code", "energy_above_hull_meV_per_atom": 235, "magnetic_order": "none"}, "run_times": {"this_property": ["Our DFT code, r²SCAN single point with density of states (28 atoms, 48 k-points, 405-point k-mesh for the density of states): 19 s on 16 vCPUs (AMD EPYC)."]}}